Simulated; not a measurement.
{"formula": "Hf4Mn3Ni", "space_group": "P2/m", "property": "electric field gradients and quadrupole couplings", "method": {"name": "r²SCAN", "program": "our DFT code", "known_error": "In our tests on 74 crystals, none a known magnet or with a U, 83 quadrupole couplings lay typically 10% from the measured ones, but small ones can be far off, and in four salts with nearly degenerate d orbitals Fe's Mössbauer splittings were mostly 1.6 to 3 times too large."}, "notes": ["The gradients are for atoms at rest. Vzz is the tensor's principal value of largest size. A coupling is the size of eQVzz/h, for the isotope's tabulated quadrupole moment Q (Stone, IAEA, INDC(NDS)-0833, 2021). A site's number counts its element's sites in the structure's order.", "Spin–orbit coupling is left out, which can move the gradients at and beside Hf. In our tests it moved some heavy elements' by next to nothing, and Bi's in Bi₂Se₃ by over half.", "The gradient at Ni is less sure than the known error says. In our repeats of gradients over 0.3 × 10²¹ V/m² that passed our other checks, our DFT code's and VASP's sizes differed by over a quarter at 17 of 48 sites of Ni and 12 of 44 of Ir, against 4% of all others.", "The gradients are those of the magnetic state, whose order, uneven filling of the orbitals or slight distortion can give a site a gradient or an asymmetry that the structure's symmetry forbids. Where it makes a site's atoms differ, the largest is given. An NQR line leaves out the hyperfine field of that order, which would split it.", "The remaining notes are on the crystal's structure and ground state.", "r²SCAN can give a metal moments that are too large, or that the real one lacks, and can choose the wrong order.", "r²SCAN's large moments on Mn made several metals' volumes over 5% too large in our tests."], "caution": "Some of these results are doubtful; see the notes after them.", "values": {"sites": {"Hf1": {"Vzz_1e21_V_per_m2": 6.14, "asymmetry": 0.15, "isotope": "177Hf", "quadrupole_coupling_size_MHz": 500, "highest_NQR_line_MHz": 107}, "Hf2": {"Vzz_1e21_V_per_m2": 7.71, "asymmetry": 0.56, "isotope": "177Hf", "quadrupole_coupling_size_MHz": 628, "highest_NQR_line_MHz": 130}, "Hf3": {"Vzz_1e21_V_per_m2": -3.78, "asymmetry": 0.31, "isotope": "177Hf", "quadrupole_coupling_size_MHz": 308, "highest_NQR_line_MHz": 65.4}, "Mn1": {"Vzz_1e21_V_per_m2": 1.26, "asymmetry": 1.0, "isotope": "55Mn", "quadrupole_coupling_size_MHz": 10.0, "highest_NQR_line_MHz": 2.65}, "Mn2": {"Vzz_1e21_V_per_m2": -0.74, "asymmetry": 0.84, "Vzz_axis": "at 51° to its shortest bond (to Hf)", "isotope": "55Mn", "quadrupole_coupling_size_MHz": 5.89, "highest_NQR_line_MHz": 1.6}, "Ni": {"Vzz_1e21_V_per_m2": 1.55, "asymmetry": 0.21, "isotope": "61Ni", "quadrupole_coupling_size_MHz": 6.09, "highest_NQR_line_MHz": 3.07}}}, "structure": {"cell": {"a": 4.77, "b": 3.106, "c": 9.435, "beta": 97.51}, "sites": [["Hf", "1a", 0, 0, 0], ["Hf", "1c", 0, 0, 0.5], ["Hf", "2m", 0.468, 0, 0.2617], ["Mn", "1e", 0.5, 0.5, 0], ["Mn", "2n", 0.0616, 0.5, 0.7605], ["Ni", "1h", 0.5, 0.5, 0.5]], "relaxed_in": "r²SCAN", "starting_structure": "a calculated one from the Alexandria database"}, "ground_state": {"method": "r²SCAN", "program": "our DFT code", "energy_above_hull_meV_per_atom": 138, "magnetic_order": "antiferromagnetic"}, "notes_on_the_results": {"notes": ["By Löwdin's projections, Mn1's d orbitals hold 5.64 electrons, and dxy + dx²−y² − (dxz + dyz)/2 − dz² is 0.00, with z along the axis of Vzz; Mn2's d orbitals hold 5.70 electrons, and dxy + dx²−y² − (dxz + dyz)/2 − dz² is −0.09, with z along the axis of Vzz. These counts move charge from anions to cations, so they compare only between sites with like neighbours, and to about 0.03 electron. A positive imbalance makes Vzz more positive, but uneven p orbitals, which aren't counted, often outweigh it.", "At Hf1, Hf2, Hf3 and Ni, a coarser mesh of k-points may change the gradient by up to a quarter, or by 0.04 × 10²¹ V/m² where it is small.", "Where the asymmetry is near 1, Vzz's sign and axis say little.", "The remaining notes are on the crystal's structure and ground state.", "The crystal's relaxation began in space group Pmmm with 8 atoms in the primitive cell, and didn't keep that symmetry.", "Against the structure on which the magnetic orders were first compared, the lowest one's relaxation strains the crystal by up to 9.9% and shifts atoms by up to 0.28 Å."]}, "run_times": {"this_property": ["Our DFT code, r²SCAN single point with electric field gradients, 2 runs (16 atoms, spin-polarised): 2.0 min (336 k-points) and 2.5 min (650 k-points) on 16 vCPUs.", "Our DFT code, r²SCAN single point (16 atoms, 336 k-points, spin-polarised): 1.7 min on 16 vCPUs (AMD EPYC).", "Together these used 1.7 vCPU-hours."]}}